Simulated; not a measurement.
{"formula": "BaBiCuSe3", "space_group": "P2_1/m", "property": "infrared spectrum", "method": {"name": "r²SCAN+rVV10, from the harmonic vibrations at Γ and the Born charges, with the response to a field in r²SCAN", "program": "dft", "known_error": "In our tests of r²SCAN on 200 measured infrared and Raman lines of 41 crystals, half of the frequencies were within 1.6% and nine in ten within 7%, soft ones worst, but no intensity was compared with a measurement."}, "notes": ["By symmetry, the optical modes are 12Ag + 6Bg, seen in Raman spectra alone; and 5Au + 10Bu, seen in infrared spectra alone.", "Only a few kinds of bond are examined in naming a mode's motion, so it may also stretch others.", "The lines are at their harmonic, transverse frequencies. Stability away from Γ wasn't calculated. Intensities are areas, averaged over directions and for a mole of the formula as it's written. A relative one has the largest as 100, and is null where symmetry forbids the line. Brackets give the direction of the field that is absorbed. Only the main shares of the kinetic energy are given.", "The remaining notes are on the crystal's structure and ground state.", "The ground state's two gaps alone don't show whether spin–orbit coupling has inverted the bands.", "r²SCAN+rVV10 puts Cu's and Ag's filled d levels too high, so such a compound's gap is typically 0.6 to 1.1 eV too narrow, and can close.", "With spin–orbit coupling a gap in r²SCAN+rVV10 is usually too narrow, unless the bands are inverted, so it needn't be nearer the real one than the gap without."], "caution": "Some of these results are doubtful; see the notes after them.", "values": {"infrared_active_lines": 15, "strongest_line_cm-1": 109, "its_intensity_km_per_mol": 428, "total_intensity_km_per_mol": 1671, "highest_polar_longitudinal_frequency_cm-1": 192, "lines": [{"frequency_cm-1": 37, "symmetry": "Ag", "relative_intensity": null, "raman_active": true, "kinetic_energy": "Bi 47%, Ba 30%, Se 22%"}, {"frequency_cm-1": 38, "symmetry": "Bu (⊥ b)", "relative_intensity": 0, "raman_active": false, "kinetic_energy": "Se 44%, Cu 32%, Ba 16%"}, {"frequency_cm-1": 40, "symmetry": "Bg", "relative_intensity": null, "raman_active": true, "kinetic_energy": "Bi 64%, Se 19%"}, {"frequency_cm-1": 47, "symmetry": "Au (∥ b)", "relative_intensity": 11, "raman_active": false, "kinetic_energy": "Bi 48%, Cu 29%, Se 16%"}, {"frequency_cm-1": 52, "symmetry": "Bg", "relative_intensity": null, "raman_active": true, "kinetic_energy": "Se 27%, Bi 26%, Ba 26%"}, {"frequency_cm-1": 54, "symmetry": "Ag", "relative_intensity": null, "raman_active": true, "kinetic_energy": "Ba 39%, Bi 35%, Se 21%"}, {"frequency_cm-1": 63, "symmetry": "Au (∥ b)", "relative_intensity": 33, "raman_active": false, "kinetic_energy": "Cu 48%, Ba 25%"}, {"frequency_cm-1": 72, "symmetry": "Bu (⊥ b)", "relative_intensity": 2, "raman_active": false, "kinetic_energy": "Bi 34%, Cu 33%, Se 21%"}, {"frequency_cm-1": 76, "symmetry": "Ag", "relative_intensity": null, "raman_active": true, "kinetic_energy": "Cu 49%, Bi 22%, Se 21%"}, {"frequency_cm-1": 77, "symmetry": "Bg", "relative_intensity": null, "raman_active": true, "kinetic_energy": "Cu 33%, Ba 31%, Se 29%"}, {"frequency_cm-1": 86, "symmetry": "Bu (⊥ b)", "relative_intensity": 9, "raman_active": false, "kinetic_energy": "Cu 35%, Ba 33%, Bi 24%"}, {"frequency_cm-1": 91, "symmetry": "Ag", "relative_intensity": null, "raman_active": true, "kinetic_energy": "Se 31%, Ba 27%, Bi 23%"}, {"frequency_cm-1": 97, "symmetry": "Ag", "relative_intensity": null, "raman_active": true, "kinetic_energy": "Se 67%, Ba 28%"}, {"frequency_cm-1": 100, "symmetry": "Bu (⊥ b)", "relative_intensity": 55, "raman_active": false, "kinetic_energy": "Ba 60%, Se 30%"}, {"frequency_cm-1": 101, "symmetry": "Au (∥ b)", "relative_intensity": 41, "raman_active": false, "kinetic_energy": "Se 78%"}, {"frequency_cm-1": 105, "symmetry": "Ag", "relative_intensity": null, "raman_active": true, "kinetic_energy": "Cu 59%, Ba 17%, Se 16%"}, {"frequency_cm-1": 107, "symmetry": "Bg", "relative_intensity": null, "raman_active": true, "kinetic_energy": "Se 67%, Ba 22%"}, {"frequency_cm-1": 109, "symmetry": "Bu (⊥ b)", "relative_intensity": 100, "raman_active": false, "kinetic_energy": "Se 57%, Ba 23%, Bi 17%"}, {"frequency_cm-1": 109, "symmetry": "Au (∥ b)", "relative_intensity": 74, "raman_active": false, "kinetic_energy": "Se 56%, Ba 40%"}, {"frequency_cm-1": 113, "symmetry": "Ag", "relative_intensity": null, "raman_active": true, "kinetic_energy": "Ba 41%, Se 24%, Bi 18%"}, {"frequency_cm-1": 126, "symmetry": "Bu (⊥ b)", "relative_intensity": 7, "raman_active": false, "kinetic_energy": "Se 78%", "motion": "stretches Cu–Se"}, {"frequency_cm-1": 136, "symmetry": "Au (∥ b)", "relative_intensity": 1, "raman_active": false, "kinetic_energy": "Se 99%"}, {"frequency_cm-1": 137, "symmetry": "Ag", "relative_intensity": null, "raman_active": true, "kinetic_energy": "Se 64%, Cu 25%", "motion": "stretches Cu–Se"}, {"frequency_cm-1": 138, "symmetry": "Bg", "relative_intensity": null, "raman_active": true, "kinetic_energy": "Se 94%"}, {"frequency_cm-1": 145, "symmetry": "Bg", "relative_intensity": null, "raman_active": true, "kinetic_energy": "Se 63%, Cu 32%", "motion": "stretches Cu–Se"}, {"frequency_cm-1": 146, "symmetry": "Bu (⊥ b)", "relative_intensity": 20, "raman_active": false, "kinetic_energy": "Se 61%, Bi 32%"}, {"frequency_cm-1": 147, "symmetry": "Ag", "relative_intensity": null, "raman_active": true, "kinetic_energy": "Se 67%, Bi 29%"}, {"frequency_cm-1": 148, "symmetry": "Ag", "relative_intensity": null, "raman_active": true, "kinetic_energy": "Se 92%"}, {"frequency_cm-1": 161, "symmetry": "Bu (⊥ b)", "relative_intensity": 17, "raman_active": false, "kinetic_energy": "Se 74%"}, {"frequency_cm-1": 165, "symmetry": "Bu (⊥ b)", "relative_intensity": 0, "raman_active": false, "kinetic_energy": "Se 63%, Cu 34%", "motion": "stretches Cu–Se"}, {"frequency_cm-1": 166, "symmetry": "Ag", "relative_intensity": null, "raman_active": true, "kinetic_energy": "Se 93%"}, {"frequency_cm-1": 171, "symmetry": "Bu (⊥ b)", "relative_intensity": 18, "raman_active": false, "kinetic_energy": "Se 92%"}, {"frequency_cm-1": 185, "symmetry": "Ag", "relative_intensity": null, "raman_active": true, "kinetic_energy": "Se 83%", "motion": "stretches Cu–Se"}]}, "structure": {"cell": {"a": 8.942, "b": 4.189, "c": 9.164, "beta": 104.28}, "sites": [["Ba", "2e", 0.1844, 0.25, 0.2452], ["Bi", "2e", 0.6685, 0.25, 0.1574], ["Cu", "2e", 0.0721, 0.25, 0.5795], ["Se", "2e", 0.1084, 0.25, 0.8645], ["Se", "2e", 0.5568, 0.25, 0.8248], ["Se", "2e", 0.7912, 0.25, 0.4789]], "relaxed_in": "r²SCAN+rVV10", "starting_structure": "a calculated one from the Alexandria database"}, "ground_state": {"method": "r²SCAN+rVV10", "program": "dft", "energy_above_hull_meV_per_atom": 14, "magnetic_order": "none"}, "notes_on_the_results": {"notes": ["The Born charges, as means over directions and each element's atoms, are 3.05 for Ba, 4.96 for Bi, 0.77 for Cu and −2.93 for Se. A line's dipole needn't follow from the mean Born charges, since their principal values run from 2.43 to 4.08 for Ba, from 2.51 to 6.31 for Bi, from 0.24 to 1.10 for Cu and from −3.98 to −1.27 for Se.", "Spin–orbit coupling more than halves the gap in r²SCAN+rVV10, so these values, which leave it out, may be far off.", "The remaining notes are on the crystal's structure and ground state.", "The crystal lies 14 meV per atom above another structure of this formula, one built by analogy with a form of BaLaCuSe₃, in space group Pnma."]}, "run_times": {"this_property": ["r²SCAN+rVV10 finite-difference Γ-point phonons with their ground state (12 atoms, 72 k-points): 5.2 min on 16 vCPUs (Intel Xeon).", "r²SCAN DFPT permittivity and Born charges with their ground state (12 atoms, 72 k-points, 275-point k-mesh for the density and further k-points of its own for the field's response): 5.5 min on 16 vCPUs (Intel Xeon).", "Together these used 2.8 vCPU-hours."]}}